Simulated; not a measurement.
{"formula": "Bi3NbO7", "space_group": "C222_1", "property": "surface energy and band edges", "of": {"face": "(1 1 0)", "terminations": ["O, with 2 O at 0.28 Å beneath it as cut", "O, with O at 1.29 Å, O at 1.51 Å and O at 1.66 Å beneath it as cut"]}, "method": {"name": "r²SCAN on a slab", "program": "dft"}, "notes": ["The cut parts a slightly buckled plane of atoms, and a face that ends in the whole plane can have very different values.", "The cut breaks 9.8 Bi–O (2.23 to 2.64 Å) and 2.0 Nb–O (2.10 Å) bonds per nm², besides 2.0 Bi–O (2.79 Å) contacts, for the two new faces together.", "The slab's two sides differ, so its energy and stress are their means, and any pair of numbers is in the order of the terminations.", "The slab is bare and stoichiometric. A learned potential (PET-OMat) chose its cut and starting positions, from which r²SCAN relaxed it, with its middle held.", "The values leave out spin–orbit coupling.", "The remaining notes are on the crystal's structure and ground state.", "With spin–orbit coupling a gap in r²SCAN is usually too narrow, so it needn't be nearer the real one than the gap without."], "caution": "Some of these results are doubtful; see the notes after them.", "values": {"mean_surface_energy_J_per_m2": null, "ionisation_energy_eV": null, "electron_affinity_eV": null}, "structure": {"cell": {"a": 7.881, "b": 10.914, "c": 7.612}, "sites": [["Bi", "4a", 0.049, 0, 0], ["Bi", "8c", 0.2381, 0.2564, 0.7586], ["Nb", "4a", 0.5067, 0, 0], ["O", "4b", 0, 0.1354, 0.25], ["O", "4b", 0, 0.5543, 0.25], ["O", "4b", 0, 0.8622, 0.25], ["O", "8c", 0.1601, 0.3701, 0.0537], ["O", "8c", 0.2039, 0.3849, 0.4616]], "relaxed_in": "r²SCAN", "starting_structure": "a calculated one from the Alexandria database", "slab": {"atoms": 44, "thickness_A": 12.8, "surface_cell": {"a": 6.73, "b": 7.61, "gamma": 90.0}}}, "ground_state": {"method": "r²SCAN", "program": "dft", "energy_above_hull_meV_per_atom": 17, "magnetic_order": "none"}, "notes_on_the_results": {"notes": ["More than 3.5 Å below the face, neighbouring atoms move 0.5 Å against each other as the slab relaxes, so it may no longer be a piece of this crystal. So its figures are unreliable, and none is given as a value.", "The remaining notes are on the crystal's structure and ground state.", "The crystal lies 17 meV per atom above another structure of this formula, one built by analogy with a form of Sm₃NbO₇, in space group P-1.", "Without spin–orbit coupling, a wide gap in r²SCAN of an oxide of Bi is typically within about 10% of the measured edge of absorption."], "on_the_method": {"known_error": "None applies, since it gives no value."}}, "run_times": {"this_property": ["The learned potential PET-OMat, first guess at the structure, which DFT may not use (22 atoms): 9 s on 4 vCPUs (Intel Xeon).", "The learned potential PET-OMat, screening and relaxations of candidate slabs, 4 runs: from 93 s (at most 128 atoms, 1 face) to 10 min (at most 128 atoms, 13 faces) on 16 vCPUs, summing to 18 min.", "r²SCAN single point, 9 runs (9 k-points, cell with vacuum): from 13 s (44 atoms) to 48 s (66 atoms) on 16 vCPUs (AMD EPYC), summing to 4.5 min.", "r²SCAN single point, 6 runs: from 19 s (22 atoms, 36 k-points) to 36 s (44 atoms, 4 k-points, cell with vacuum) on 4 vCPUs (AMD EPYC), summing to 2.8 min.", "r²SCAN relaxation in a fixed cell, 7 runs (9 k-points, cell with vacuum): from 28 s (44 atoms, 7 steps) to 94 s (66 atoms, 9 steps) on 16 vCPUs (AMD EPYC), summing to 6.2 min.", "r²SCAN single point with band energies, 3 runs (66 atoms, 9 k-points, cell with vacuum): from 46 s (bands at 16 k-points) to 79 s (bands at 20 k-points) on 16 vCPUs (AMD EPYC), summing to 3.3 min.", "r²SCAN single point with band energies, 2 runs (22 atoms, bands at 1 k-point): 16 s (3×3×3 k-mesh) and 20 s (45 k-points) on 4 vCPUs (AMD EPYC).", "HSE06 single point with band energies (22 atoms, 45 k-points, bands at 4 k-points): 62 s on 16 vCPUs (AMD EPYC).", "HSE06 single point, 3 runs (44 atoms, 4 k-points, cell with vacuum): 10 to 13 min each on 16 vCPUs (AMD EPYC), summing to 35 min.", "Together these used 18 vCPU-hours.", "These runs were for 4 cuts of its faces together."]}}